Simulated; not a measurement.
{"formula": "Tl3PmSm2S6", "space_group": "C2/m", "property": "relaxed structure and formation energy", "method": {"name": "r²SCAN+rVV10", "program": "our DFT code"}, "notes": ["A learned potential took the relaxation's first steps, and DFT finished it. No distortion of lower symmetry was looked for, except any that an order of spins or orbitals brings, so the crystal may be unstable against one.", "The values with spin–orbit coupling rest on a further run, with no atom moved. All the others leave it out. In our tests on six compounds, our DFT code and VASP differed by 0.01 eV per atom on average in the coupling's effect on the formation energy.", "The hull is built from a list of measured and predicted phases of these elements, in the same method. Most of those were relaxed by a learned potential and then loosely by DFT, which in a few left the potential's cell as it was.", "The density takes Pm's mass number as 145.", "A label such as Tl1 counts that element's sites, in the structure's order.", "Our list of phases has no other structure of this formula, so none was compared.", "Pm and Sm are calculated as trivalent, with their 4f electrons held in the core, so those moments and levels are left out. Their PAW files are pslibrary's, regenerated with an added f projector that was set by agreement with VASP.", "Holding 4f in the core leaves false steps in formation energy from one lanthanide to the next. The energy above the hull mostly cancels these steps. A frozen 4f shell overstates the lanthanides' contraction. In our r²SCAN tests against measured cells, insulators' volumes were typically 2% too large with Pr or Nd and 1 to 2% too small with Dy to Tm, against 0.5% too large with Y, La or Lu. Sm's empty 4f level may really lie below the conduction band, and narrow the gap.", "Promethium has no stable isotope, so this crystal is radioactive.", "The gap in r²SCAN+rVV10 is typically 20 to 30% too narrow, by our tests.", "Its values with spin–orbit coupling are our DFT code's without it, plus the changes that VASP finds in r²SCAN, since our DFT code can't add it with our PAW files that hold 4f electrons in the core."], "structure": {"cell": {"a": 7.087, "b": 12.275, "c": 7.806, "beta": 107.61}, "sites": [["Tl", "2a", 0, 0, 0], ["Tl", "4g", 0, 0.3336, 0], ["Pm", "2d", 0, 0.5, 0.5], ["Sm", "4h", 0, 0.1668, 0.5], ["S", "4i", 0.2332, 0, 0.7047], ["S", "8j", 0.2361, 0.3325, 0.7052]], "relaxed_in": "r²SCAN+rVV10", "before_relaxation": {"source": "a calculated one from the Alexandria database", "space_group": "C2/m", "cell": {"a": 7.161, "b": 12.403, "c": 7.876, "beta": 107.64}, "sites": [["Tl", "2a", 0, 0, 0], ["Tl", "4g", 0, 0.3333, 0], ["Pm", "2d", 0, 0.5, 0.5], ["Sm", "4h", 0, 0.1666, 0.5], ["S", "4i", 0.2328, 0, 0.7022], ["S", "8j", 0.2348, 0.3327, 0.7024]]}}, "values": {"formation_energy_eV_per_atom": -1.703, "energy_above_hull_meV_per_atom": 0, "band_gap_eV": 1.76, "gap_is_direct": false, "least_direct_gap_eV": 2.31, "density_g_per_cm3": 6.42, "volume_Å3_per_atom": 26.97, "magnetic_order_without_4f_moments": "none", "formation_energy_with_spin_orbit_eV_per_atom": -1.668, "band_gap_with_spin_orbit_eV": 1.75, "least_direct_gap_with_spin_orbit_eV": 2.13, "dimensions_of_bonding": 3, "is_polar": false, "nearest_neighbours_Å": {"Sm–S": 2.81, "Pm–S": 2.82, "Tl–S": 3.22}, "neighbours": {"Tl1": "6 S (2 at 3.22 and 4 at 3.23 Å) [TlS₆ octahedron, angles 79 to 101°]", "Tl2": "6 S (2 at 3.22 and 4 at 3.23 Å) [TlS₆ octahedron, angles 79 to 102°]", "Pm": "6 S at 2.82 Å [PmS₆ octahedron, angles 86 to 94°]", "Sm": "6 S at 2.81 Å [SmS₆ octahedron, angles 86 to 93°]", "S1": "2 Sm at 2.81 Å, 1 Pm at 2.82 Å and 3 Tl (1 at 3.22 and 2 at 3.23 Å)", "S2": "2 Sm at 2.81 Å, 1 Pm at 2.82 Å and 3 Tl (1 at 3.22 and 2 at 3.23 Å)"}, "lowest_mixture_of_other_formulas": [{"formula": "TlSmS2", "space_group": "R-3m", "share_of_atoms": 0.667, "formation_energy_eV_per_atom": -1.707, "structure_is_from": "the Materials Project"}, {"formula": "TlPmS2", "space_group": "R-3m", "share_of_atoms": 0.333, "formation_energy_eV_per_atom": -1.695, "structure_is_by_analogy": true}], "energy_above_that_mixture_meV_per_atom": 0}, "notes_on_the_results": {"notes": ["Through its 6 S, each Tl shares edges with 6 Tl, 2 Pm and 4 Sm, and corners with 2 Pm and 4 Sm. Through its 6 S, Pm shares edges with 6 Tl and 6 Sm, and corners with 6 Tl. Through its 6 S, Sm shares edges with 6 Tl, 3 Pm and 3 Sm, and corners with 6 Tl.", "The formation energy is relative to hcp Tl, double hcp Pm, rhombohedral Sm and orthorhombic S₈.", "No moments survive from a start with parallel spins.", "The band gap is indirect, from the zone-boundary point k = (0, 0, 0.5) to the zone-boundary point k = (0, 1, 0). The least direct gap lies at the zone-boundary point k = (0, 0, 0.5). Here k is in the reciprocal axes of the conventional cell.", "In VASP's r²SCAN, the gap with spin–orbit coupling is 1.81 eV, against 1.82 eV without it."], "on_the_method": {"known_error": "On compounds with a large volume per atom in our tests, it missed measured formation enthalpies by 0.06 eV per atom and volumes by 1.7% on average. Its competing phases and elements may have used any of our builds. Put on one zero, their energies agreed within 0.13 meV per atom in nine of ten, but about one magnetic run in fifty ended in another state."}}, "run_times": {"relaxation_and_ground_state": ["The learned potential PET-OMat, first guess at the structure, which DFT may not use (12 atoms): 10 s on 4 vCPUs (AMD EPYC).", "Our DFT code, r²SCAN+rVV10 single point (12 atoms, 30 k-points, spin-polarised): 18 s on 4 vCPUs (Intel Xeon).", "Our DFT code, r²SCAN+rVV10 relaxation, 2 runs (12 atoms): 13 s (30 k-points, 5 steps) and 17 s (135 k-points, 3 steps) on 16 vCPUs (Intel Xeon).", "Our DFT code, r²SCAN+rVV10 single point with band energies, 2 runs (12 atoms, 30 k-points): 5 s (bands at 78 k-points) and 9 s (bands at 29 k-points) on 16 vCPUs."]}}